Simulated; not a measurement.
{"title": "Ga(CH₃)₃(g) → Ga(CH₃)₂* + CH₃*, at two bonded surface atoms (bare Ga and bare N) on In₀.₂₅Ga₀.₇₅N(10-10)", "sort": "dissociative adsorption", "process": "epitaxy on In₀.₂₅Ga₀.₇₅N from the vapour, or its doping, pretreatment or contamination", "equation": "Ga(CH₃)₃(g) → Ga(CH₃)₂* + CH₃*", "surface": "In₀.₂₅Ga₀.₇₅N(10-10): the unreconstructed m-plane. It is clean. The site is two bonded surface atoms (Ga and N), which are bare. In the equation, * marks a group on the surface.", "molecules": ["trimethylgallium"], "series": [{"series": "dissociative adsorption, as the crystal changes (reaction: Ga(CH₃)₃(g) → Ga(CH₃)₂* + CH₃*; face: (10-10); cover of the other sites: none; site: two bonded surface atoms)", "what_changes": "the crystal", "here": "In₀.₂₅Ga₀.₇₅N, at two bonded surface atoms (bare Ga and bare N)"}, {"series": "dissociative adsorption, as the reaction changes (crystal: In₀.₂₅Ga₀.₇₅N; face: (10-10); cover of the other sites: none; at two bonded surface atoms (bare Ga and bare N))", "what_changes": "the reaction", "here": "Ga(CH₃)₃(g) → Ga(CH₃)₂* + CH₃*"}], "method": {"slab": "The slab has 6 atomic layers, and was built at the weighted mean of the r²SCAN+rVV10 lattice constants of GaN and InN. Its atoms are in one fixed random arrangement, apart from the site's, and other arrangements would give other values. Its lowest two layers are held, as is the underside's ending of H. The top's reconstruction and cover were chosen, and weren't tested against others. For this record DFT relaxed all but the 48 held atoms of the slab's 112 (Ga₃₇In₁₁N₄₈H₁₆), in a periodic cell of 13.07 by 10.61 Å at 90° (1.39 nm²) that is 25 Å high.", "dft": "Plane-wave PAW DFT in our DFT code, with a cutoff of 510 eV (around which the plane waves fade out), a 2×2 mesh of k-points shifted from Γ by 0.5 and 0.5 of a step, Gaussian smearing of 0.02 eV and a dipole correction. Each gas is one molecule in a box, at the same cutoff. Structures were converged on r²SCAN+rVV10's own forces, to 0.03 eV/Å unless a doubt says otherwise, by our optimiser, in which a learned potential only chooses the next point. Each energy is then a single point with a search for lower electronic states, magnetic ones included. The values in HSE06-D3(BJ), rev-vdW-DF2, RPBE and ωB97M-V are such single points on r²SCAN+rVV10's structures, and not those methods' own minima or saddles. RPBE has no dispersion term, so can put a state that dispersion binds, as it does a large adsorbed molecule, far too high.", "search": "Paths were searched with the potential PET-MAD (PET-MAD-S 1.6, learned from r²SCAN without spin), with D3(BJ) added. From 2 choices of reacting atoms it relaxed 99 poses with the bonds half made, tried to climb from 16 of them to saddles, and drove the bonds from 10 other starts, and found 5 paths, repeats included. The choices were of these sorts: Ga(CH₃)₂ goes to the Ga atom and CH₃ to the N atom; Ga(CH₃)₂ goes to the N atom and CH₃ to the Ga atom. One of the lowest paths was then tried in DFT. Each saddle has a negative curvature in DFT, and was followed down on both sides. A lower path, or another reaction altogether, may exist. Any barrier between the gas and the path's start wasn't searched for in DFT.", "zero_point_terms": "They are harmonic, from the vibrations of 19 atoms at and around the reacting bonds, with all the others held. Each is for r²SCAN+rVV10's own states, and needn't suit a method whose value is between others.", "warnings": "The optimiser's points go through the program's interface for dynamics, which can warn of a trajectory's energy whenever the search jumps to an unrelated structure. A real change of electronic state at a given structure shows against its single point, and is then listed as a doubt."}, "known_errors": ["This sort of step missed our check against measurements. Against 3 measured activation energies of hydrides' and HCl's sticking on Si(001) and Ge(001), with zero-point terms added and the lowest of our mechanisms for each, r²SCAN+rVV10 was off by 0.33 eV on average (98% of their mean size), and too low in each. On the same structures the error was 0.26 eV (77%) in HSE06-D3(BJ), 0.21 eV (62%) in rev-vdW-DF2, 0.19 eV (57%) in RPBE. An apparent activation energy of sticking is only a rough measure of the saddle's energy from the gas.", "In 94 random steps of this kind, a second search with two to four times the tries found a path more than 0.1 eV lower, or one with no barrier, in 6, where barriers averaged 1.0 eV. Six slower ones hadn't ended, and neither search can find a mechanism that wasn't among its routes.", "On our structures, mostly of non-metals, VASP's single points repeated 133 of r²SCAN+rVV10's barriers to 0.008 eV on average (1% of their mean size), and 159 reaction energies to 0.012 eV (1%). A finer k-mesh moved such values by under 0.01 eV on average (under 1%), and by 0.17 eV at most.", "Energies are electronic ones, extrapolated to no smearing, with no zero-point, thermal or entropy terms and no spin–orbit coupling. They hold for this slab and coverage, and the slab's size wasn't varied for this case."], "doubts": ["Some of these results are doubtful; see the notes after them."], "reacting_bonds": {"site_and_mechanism": "Ga(CH₃)₂ goes to the N atom and CH₃ to the Ga atom", "bonds_to_form": ["Ga113–N6", "C114–Ga2"], "bonds_to_break": ["Ga113–C114"]}, "outcome": "One saddle was found on the path.", "values": [{"quantity": "barrier", "definition": "The energy of the saddle less that of the path's start.", "eV": {"r²SCAN+rVV10": 0.06, "HSE06-D3(BJ)": 0.03, "rev-vdW-DF2": 0.07, "RPBE": 0.04, "ωB97M-V": 0.06}, "agreement": "The slab's 4 methods with dispersion span 0.04 eV.", "zero_point_term_to_add_eV": {"r²SCAN+rVV10": -0.03}}, {"quantity": "saddle's energy from the gas", "definition": "The energy of the saddle less that of the reactants apart. It's negative where the saddle lies below the gas's level.", "eV": {"r²SCAN+rVV10": -1.78, "HSE06-D3(BJ)": -1.9, "rev-vdW-DF2": -1.44, "RPBE": -0.36, "ωB97M-V": -1.82}, "agreement": "The slab's 4 methods with dispersion agree on the sign, and span 0.46 eV, or 26% of r²SCAN+rVV10's value. RPBE, without dispersion, has the same sign as r²SCAN+rVV10.", "zero_point_term_to_add_eV": {"r²SCAN+rVV10": 0.02}}, {"quantity": "reverse barrier", "definition": "The energy of the saddle less that of the path's end.", "eV": {"r²SCAN+rVV10": 0.78, "HSE06-D3(BJ)": 0.78, "rev-vdW-DF2": 0.82, "RPBE": 0.9, "ωB97M-V": 0.81}, "agreement": "The slab's 4 methods with dispersion span 0.04 eV, or 5% of r²SCAN+rVV10's value.", "zero_point_term_to_add_eV": {"r²SCAN+rVV10": -0.04}}, {"quantity": "adsorption energy", "definition": "The energy of the path's start less that of the reactants apart. It's negative where the gas binds, before it reacts. Only places near the reacting sites were searched.", "eV": {"r²SCAN+rVV10": -1.84, "HSE06-D3(BJ)": -1.93, "rev-vdW-DF2": -1.51, "RPBE": -0.4, "ωB97M-V": -1.88}, "agreement": "The slab's 4 methods with dispersion agree on the sign, and span 0.42 eV, or 23% of r²SCAN+rVV10's value. RPBE, without dispersion, has the same sign as r²SCAN+rVV10.", "zero_point_term_to_add_eV": {"r²SCAN+rVV10": 0.04}}, {"quantity": "reaction energy", "definition": "The energy of the path's end less that of the reactants apart. It's negative where the step releases energy. The product is the minimum in which this path ends, and may not be the lowest.", "eV": {"r²SCAN+rVV10": -2.56, "HSE06-D3(BJ)": -2.68, "rev-vdW-DF2": -2.27, "RPBE": -1.26, "ωB97M-V": -2.63}, "agreement": "The slab's 4 methods with dispersion agree on the sign, and span 0.41 eV, or 16% of r²SCAN+rVV10's value. RPBE, without dispersion, has the same sign as r²SCAN+rVV10.", "zero_point_term_to_add_eV": {"r²SCAN+rVV10": 0.06}}], "rate_constants": {"about": "log₁₀ of rates in s⁻¹ over one saddle at one site, by harmonic transition-state theory. Each takes its method's energies, and r²SCAN+rVV10's quantum vibrations of the atoms that the zero-point terms cover, with those under 50 cm⁻¹ raised to that. The spread is that of the methods with dispersion. It isn't the whole error, since tunnelling, other paths, anharmonic motion and the other atoms' entropy are left out. None is given where a barrier is too low for the theory, or from a molecule that the method binds by under 3kT. They haven't been checked against measurements, and aren't rates of growth or etching.", "tables": [{"of": "From the gas over the saddle. It's for a free site and an ideal gas at 1 Torr, and holds while adsorbed molecules mostly desorb again. None is given where they would mostly fill the site.", "rates": [{"celsius": 1100, "log10_per_second": {"r²SCAN+rVV10": null, "HSE06-D3(BJ)": null, "rev-vdW-DF2": 4.4, "RPBE": 0.4, "ωB97M-V": null}}]}, {"of": "From the path's start over the saddle. The molecule can desorb instead, so this doesn't rank gases by how readily they react.", "rates": [{"celsius": 700, "log10_per_second": {"r²SCAN+rVV10": 12.4, "HSE06-D3(BJ)": null, "rev-vdW-DF2": 12.3, "RPBE": null, "ωB97M-V": 12.4}}, {"celsius": 900, "log10_per_second": {"r²SCAN+rVV10": 12.4, "HSE06-D3(BJ)": null, "rev-vdW-DF2": 12.4, "RPBE": null, "ωB97M-V": 12.4}}, {"celsius": 1100, "log10_per_second": {"r²SCAN+rVV10": 12.5, "HSE06-D3(BJ)": null, "rev-vdW-DF2": 12.4, "RPBE": null, "ωB97M-V": 12.4}}]}, {"of": "Backwards from the path's end over the saddle.", "rates": [{"celsius": 700, "log10_per_second": {"r²SCAN+rVV10": 8.0, "HSE06-D3(BJ)": 7.9, "rev-vdW-DF2": 7.7, "RPBE": 7.3, "ωB97M-V": 7.8}, "spread_in_decades": 0.3}, {"celsius": 900, "log10_per_second": {"r²SCAN+rVV10": 8.6, "HSE06-D3(BJ)": 8.6, "rev-vdW-DF2": 8.4, "RPBE": 8.1, "ωB97M-V": 8.5}, "spread_in_decades": 0.2}, {"celsius": 1100, "log10_per_second": {"r²SCAN+rVV10": 9.1, "HSE06-D3(BJ)": 9.1, "rev-vdW-DF2": 8.9, "RPBE": 8.6, "ωB97M-V": 9.0}, "spread_in_decades": 0.2}]}]}, "states": {"about": "All of these are r²SCAN+rVV10's, unless a key names another method. An atom's number is its place in the cell, and a bonded neighbour is any atom within about 1.3 times the sum of the covalent radii, which at a saddle can be a mere contact. Energies count from the surface before the step, with any arriving gas far away. An imaginary wavenumber is from DFT's curvature along a direction that the optimiser's model gave, so its size is a lower limit. A slab's gap and edges are those of the whole thin slab at its k-points, surface states and underside included, so they aren't the material's own. Those points omit Γ, so they can overstate even the slab's gap, and serve only to compare states. Where a molecule has no bound empty level, its LUMO is a state of its box. The dipole is the whole cell's, and is positive where its positive end is on top.", "in_order": [{"state": "the surface before the step", "is": "a minimum", "bonded_neighbours_Å": {"Ga2": "N6 1.82, N22 1.91, N23 1.94", "N6": "Ga2 1.82, Ga26 1.90, In27 2.08"}, "bader_charges_e": {"Ga2": 1.53, "N6": -1.55}, "gap_eV": {"r²SCAN+rVV10": 1.93, "HSE06-D3(BJ)": 2.69}, "band_edges_from_the_vacuum_eV": {"r²SCAN+rVV10": {"highest_filled": -5.71, "lowest_empty": -3.78}, "HSE06-D3(BJ)": {"highest_filled": -6.1, "lowest_empty": -3.41}}, "dipole_e_Å": 0.27}, {"state": "the arriving gas", "is": "a molecule of GaC₃H₉", "lengths_Å": {"Ga113–C114": 1.96}, "bonded_neighbours_Å": {"Ga113": "C118 1.96, C114 1.96, C122 1.96", "C114": "H116 1.09, H117 1.09, H115 1.09, Ga113 1.96"}, "bader_charges_e": {"Ga113": 1.31, "C114": -0.41}, "homo_lumo_gap_eV": {"r²SCAN+rVV10": 5.45, "HSE06-D3(BJ)": 6.18}}, {"state": "the path's start", "is": "a minimum", "energy_eV": -1.84, "lengths_Å": {"Ga113–N6": 2.07, "C114–Ga2": 3.37, "Ga113–C114": 1.98}, "bonded_neighbours_Å": {"Ga2": "N6 1.87, N22 1.90, N23 1.92", "N6": "Ga2 1.87, Ga26 1.95, Ga113 2.07, In27 2.14", "Ga113": "C114 1.98, C118 2.00, C122 2.10, N6 2.07", "C114": "H115 1.09, H117 1.10, H116 1.10, Ga113 1.98"}, "bader_charges_e": {"Ga2": 1.58, "N6": -1.6, "Ga113": 1.38, "C114": -0.4, "sum over the atoms from the gas": -0.06}, "gap_eV": {"r²SCAN+rVV10": 2.12, "HSE06-D3(BJ)": 2.9}, "dipole_e_Å": 0.21}, {"state": "the saddle", "is": "a saddle", "energy_eV": -1.78, "lengths_Å": {"Ga113–N6": 2.04, "C114–Ga2": 2.71, "Ga113–C114": 2.03}, "angles_deg": {"C114–Ga113–N6": 96, "Ga113–C114–Ga2": 79}, "imaginary_wavenumber_per_cm": 40, "bonded_neighbours_Å": {"Ga2": "N6 1.87, N22 1.92, N23 1.93", "N6": "Ga2 1.87, Ga26 1.92, Ga113 2.04, In27 2.12", "Ga113": "C118 1.97, C114 2.03, C122 2.05, N6 2.04", "C114": "H117 1.09, H115 1.09, H116 1.11, Ga113 2.03"}, "bader_charges_e": {"Ga2": 1.62, "N6": -1.62, "Ga113": 1.39, "C114": -0.43, "sum over the atoms from the gas": -0.08}, "gap_eV": {"r²SCAN+rVV10": 2.06, "HSE06-D3(BJ)": 2.83}, "dipole_e_Å": 0.2}, {"state": "the path's end", "is": "a minimum", "energy_eV": -2.56, "lengths_Å": {"Ga113–N6": 1.9, "C114–Ga2": 1.97, "Ga113–C114": 3.19}, "bonded_neighbours_Å": {"Ga2": "C114 1.97, N22 1.98, N6 2.00, N23 2.03", "N6": "Ga113 1.90, Ga26 1.95, Ga2 2.00, In27 2.13", "Ga113": "N6 1.90, C118 1.94, C122 1.98", "C114": "H115 1.09, H116 1.09, H117 1.10, Ga2 1.97"}, "bader_charges_e": {"Ga2": 1.56, "N6": -1.64, "Ga113": 1.39, "C114": -0.43, "sum over the atoms from the gas": 0.13}, "gap_eV": {"r²SCAN+rVV10": 2.05, "HSE06-D3(BJ)": 2.8}, "dipole_e_Å": 0.52}]}, "structures": {"about": "Positions in Å of the reacting groups and the atoms that hold them, with the vacuum along +z. The slab is periodic in its plane, so two bonded atoms may be printed a cell apart. The minima and saddles are r²SCAN+rVV10's.", "the path's start": "Ga2 4.86 2.80 14.05; N6 4.72 4.64 14.35; N22 3.26 1.89 13.55; N23 6.53 2.12 13.41; Ga26 3.15 5.28 13.38; In27 6.57 5.27 13.50; Ga113 4.86 5.40 16.26; C114 5.19 3.73 17.27; H115 5.25 3.87 18.35; H116 4.38 3.01 17.09; H117 6.14 3.28 16.95; C118 3.26 6.56 16.56; H119 3.06 6.62 17.63; H120 3.40 7.59 16.22; H121 2.38 6.13 16.08; C122 6.55 6.65 16.34; H123 7.40 6.17 15.83; H124 6.29 7.66 15.99; H125 6.82 6.75 17.40", "the saddle": "Ga2 4.87 2.77 14.10; N6 4.70 4.62 14.29; N22 3.26 1.88 13.56; N23 6.54 2.11 13.40; Ga26 3.14 5.28 13.38; In27 6.56 5.26 13.51; Ga113 4.92 4.89 16.30; C114 5.58 3.01 16.70; H115 5.45 2.79 17.77; H116 5.05 2.15 16.24; H117 6.64 2.88 16.48; C118 3.22 5.50 17.10; H119 3.32 5.61 18.18; H120 2.95 6.49 16.70; H121 2.39 4.83 16.89; C122 6.36 6.33 16.49; H123 7.30 6.04 16.00; H124 5.99 7.30 16.12; H125 6.59 6.48 17.55", "the path's end": "Ga2 4.86 2.62 14.44; N6 4.66 4.60 14.38; N22 3.25 1.89 13.55; N23 6.53 2.15 13.39; Ga26 3.13 5.25 13.36; In27 6.52 5.20 13.53; Ga113 4.55 5.19 16.18; C114 5.16 2.06 16.31; H115 4.25 2.11 16.91; H116 5.51 1.03 16.34; H117 5.92 2.68 16.80; C118 3.03 4.78 17.33; H119 3.37 4.55 18.34; H120 2.39 5.66 17.39; H121 2.44 3.96 16.94; C122 6.04 6.38 16.72; H123 6.98 6.03 16.29; H124 5.85 7.41 16.39; H125 6.14 6.41 17.80"}, "notes_on_the_results": {"doubts": ["One of the potential's lowest adsorbed complexes reacted as DFT relaxed it, by this step or another, so there may be a way with no barrier, or a deeper well before the saddle.", "At the saddle none of the step's own bonds is clearly forming or breaking: each is either well beyond a bond's length or little changed by the unstable mode, in which H115 moves most. So it's either a very loose saddle or that of another motion on the way, such as a group's turning. Values that rest on it are this path's, and a better path may lie lower."]}, "run_times": ["relaxations with the learned potential PET-MAD and D3(BJ) (112 atoms): 39 s on 8 vCPUs (AMD EPYC).", "search for the step's paths with the learned potential PET-MAD and D3(BJ) (125 atoms): 2,989 s on 16 vCPUs (AMD EPYC).", "r²SCAN+rVV10 relaxation in our DFT code, with the learned potential PET-MAD choosing the steps, 3 runs (112 to 125 atoms): 144 to 1,139 s each on 16 vCPUs (Intel Xeon).", "r²SCAN+rVV10 single point in our DFT code, with a search for lower electronic states, 6 runs (112 to 125 atoms): 139 to 276 s each on 16 vCPUs (AMD EPYC, AMD EPYC 9755, Intel Xeon).", "r²SCAN+rVV10 relaxation of a molecule in our DFT code, with the learned potential PET-MAD choosing the steps (13 atoms): 19 s on 8 vCPUs (AMD EPYC).", "r²SCAN+rVV10 single point of a molecule in our DFT code, with a search for lower electronic states (13 atoms): 30 s on 8 vCPUs (AMD EPYC).", "r²SCAN+rVV10 search for saddles and their ends in our DFT code, with the learned potential PET-MAD choosing the steps (125 atoms): 899 s on 16 vCPUs (AMD EPYC).", "rev-vdW-DF2 single point of a molecule in our DFT code, with a search for lower electronic states (13 atoms): 15 s on 8 vCPUs (AMD EPYC).", "RPBE single point of a molecule in our DFT code, with a search for lower electronic states (13 atoms): 14 s on 8 vCPUs (AMD EPYC).", "HSE06-D3(BJ) single point of a molecule in our DFT code, with a search for lower electronic states (13 atoms): 25 s on 8 vCPUs (AMD EPYC).", "ωB97M-V single point of a molecule in our DFT code, with a search for lower electronic states (13 atoms): 55 s on 8 vCPUs (AMD EPYC).", "rev-vdW-DF2 single point in our DFT code, with a search for lower electronic states (112 atoms): 252 s on 16 vCPUs (Intel Xeon).", "RPBE single point in our DFT code, with a search for lower electronic states (112 atoms): 202 s on 16 vCPUs (Intel Xeon).", "HSE06-D3(BJ) single point in our DFT code, with a search for lower electronic states (112 atoms): 1,572 s on 16 vCPUs (Intel Xeon Platinum 8488C).", "ωB97M-V single point in our DFT code, with a search for lower electronic states (112 atoms): 3,979 s on 16 vCPUs (Intel Xeon).", "rev-vdW-DF2 single points on 3 structures in our DFT code, with a search for lower electronic states (125 atoms): 556 s on 16 vCPUs (Intel Xeon).", "RPBE single points on 3 structures in our DFT code, with a search for lower electronic states (125 atoms): 366 s on 16 vCPUs (AMD EPYC).", "HSE06-D3(BJ) single points on 3 structures in our DFT code, with a search for lower electronic states (125 atoms): 5,377 s on 16 vCPUs (AMD EPYC 9755).", "ωB97M-V single points on 3 structures in our DFT code, with a search for lower electronic states (125 atoms): 217 s on one H100.", "r²SCAN+rVV10 force constants by finite differences in our DFT code, 4 runs (112 to 125 atoms): 909 to 2,665 s each on 16 vCPUs (AMD EPYC, Intel Xeon).", "r²SCAN+rVV10 force constants by finite differences in our DFT code (13 atoms): 217 s on 8 vCPUs (AMD EPYC)."]}